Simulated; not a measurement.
{"formula": "Co4Ni3", "space_group": "Immm", "property": "orbital make-up of the electronic states", "method": {"name": "r²SCAN, with Löwdin's projections of the states", "program": "our DFT code", "known_error": "In our tests on 61 crystals, our DFT code and VASP agreed within 0.05 eV on a centre and 1 point on a share nine times in ten, but another choice of orbitals often changes a share by 10 to 60% of itself, and typically moves a centre by 0.1 eV, or by 0.3 for an early metal's d and 0.7 for a metal's p."}, "notes": ["Our DFT code projects the states on free atoms' orbitals, made orthogonal by Löwdin's method, and our own script averages over energy, so counts and shares are approximate.", "A shell's centre is the mean energy of the middle 80% of its filled states, over all its element's atoms, and its marks are the means around their 10% and 90% points. Its count includes its share of the bonds, so a formally empty shell has one too.", "Energies are from the Fermi level, and states are counted down to −12 eV. A shell may have gaps between its marks, so its centre is a mean and needn't be a level. Weight in a distant band can pull a mark far out, and the centre too.", "Densities of states are of both spins, and are converged to about 5%, except beside narrow peaks and in dips. Those at the Fermi level are averaged over about 0.1 eV, so beside a steep edge they take in its tail.", "The rest of the states lies in shells that aren't named, such as most elements' outer s, or in no orbital, as between the atoms. Most metals' empty p shells aren't projected on, so their neighbours' counts and shares take in part of that weight.", "The remaining notes are on the crystal's structure and ground state.", "r²SCAN puts the magnetic metals Cr, Fe and Co too low in energy beside many of their compounds, so one that has been made can seem unstable, most of all where that element is among its competing phases.", "r²SCAN can give a metal moments that are too large, or that the real one lacks, and can choose the wrong order."], "structure": {"cell": {"a": 2.423, "b": 3.598, "c": 17.09}, "sites": [["Co", "4i", 0, 0, 0.286], ["Co", "4i", 0, 0, 0.4284], ["Ni", "2a", 0, 0, 0], ["Ni", "4i", 0, 0, 0.1423]], "relaxed_in": "r²SCAN", "starting_structure": "a calculated one from the Alexandria database"}, "values": {"filled_shells": {"Co 3d": {"electrons_per_atom": 7.7, "centre_eV": -2.99, "lower_mark_eV": -5.1, "upper_mark_eV": -1.0}, "Ni 3d": {"electrons_per_atom": 8.8, "centre_eV": -2.43, "lower_mark_eV": -4.5, "upper_mark_eV": -1.0}}, "states_at_the_fermi_level_per_eV_per_atom": 0.75, "mean_states_per_eV_per_atom_in_ranges_from_the_fermi_level": {"−1.5 to 0 eV": 1.27, "−0.3 to 0 eV": 0.82, "0 to 0.3 eV": 0.81, "0 to 1.5 eV": 1.01}, "shares_at_the_fermi_level_percent": {"Co 3d": 60, "Ni 3d": 28, "the rest": 12}, "states_at_the_fermi_level_per_eV_per_atom_of_its_element": {"Co 3d": 0.78, "Ni 3d": 0.5}}, "ground_state": {"method": "r²SCAN", "program": "our DFT code", "energy_above_hull_meV_per_atom": 23, "magnetic_order": "ferromagnetic"}, "notes_on_the_results": {"notes": ["Within 1.5 eV of the Fermi level the density of states, per eV and atom and averaged over about 0.1 eV, is highest (2.95) at −1.45 eV. Within 1.5 eV of the Fermi level it is lowest (0.36) at the upper end of that range."]}, "run_times": {"this_property": ["Our DFT code, r²SCAN single point with density of states (7 atoms, 15×15×15 k-mesh, 27×27×27 k-mesh for the density of states, spin-polarised): 2.8 min on 16 vCPUs (AMD EPYC)."]}}